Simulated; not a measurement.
{"material": "K(110) on HfN(001) (rock salt structure)", "family": "metal films on conducting carbides and nitrides", "design": {"metal": "K(110)", "substrate": "HfN(001)"}, "interface": "K(110) on HfN(001) (rock salt structure)", "metal_structure": "bcc", "model": "A clean film on a clean face, at 0 K. It is strained to a common cell with at least six of its atoms to a layer, and never to a smaller one or a multiple of that, even where the two lattices match, so it usually meets the face at many different sites. The work of adhesion is the work to part them, or twice the metal's surface energy if that is less. The contact angle follows from it by the Young–Dupré equation.", "method": "r²SCAN+rVV10 with PAW at 450 eV, in the DFT code. The learned potential PET-MAD searched for the face's reconstruction and the film's placing, and DFT relaxed the lowest that it found, with the ceramic's lower half held and the film's outer layers rigid. There is no dipole correction. Each material's crystal and surface energy, and an insulator's band edges, were calculated once beforehand, and aren't among this design's timed runs.", "check_against_measurements": {"summary": "The work of adhesion was compared with published wetting, mostly read at second hand (Samsonov 1980, Xiao 1996, Nicholas 1998, Frage 2002, and others). Nearly all is of liquid drops, whose works were divided by 0.78, the median ratio of the liquids' measured tensions to the calculated surface energies. Only six pairs on these crystals were scored, too few for a verdict. Changes between Ag, Cu, Co and Ni on TiN were 0.89 J/m² off, against 1.68 for predicting none. The one change of substrate was 2.7 J/m² off, against a single doubtful angle for Co on ZrN, so the least change is supported only for a change of metal. On TiN and TiC, Ag, Cu, Co and Sn came out 0.5 to 1.2 J/m² too high. Pairs that reacted in the laboratory or were disputed were left out, though some are allowed here, such as Co on TiC. The angle was not scored, and the height is unchecked. Those six are all on the rock salt structure. Two that were found later, Cu on Mo₂C and Ag on Ti₂SnC, were missed by 0.1 and 0.2 J/m². The second was calculated to wet fully, so its value is just twice silver's surface energy. The other structures are unchecked, as are films of Sb, Bi and compounds.", "properties": {"work of adhesion": {"bar": "missed, with an error in a change of 1.30 J/m² where at most 0.45 was allowed, on 4 independent changes where 8 were needed", "least_change_taken_as_resolved": "1.5 J/m²"}}}, "caution": "Some of these results are doubtful; see the notes after them.", "work_of_adhesion_J_per_m2": 0.26, "work_to_part_J_per_m2": 0.46, "work_to_part_before_sides_relax_J_per_m2": 0.51, "work_to_part_by_PET_MAD_J_per_m2": 0.19, "given_back_as_sides_relax_J_per_m2": {"film": 0.01, "ceramic": 0.04}, "contact_angle_degrees": 0, "metal_surface_energy_J_per_m2": 0.13, "ceramic_surface_energy_mean_of_both_faces_J_per_m2": 2.04, "first_layer_above_highest_ceramic_atom_angstrom": 3.41, "first_layer_to_nearest_ceramic_atom": {"K–N": {"least_angstrom": 3.28, "mean_angstrom": 3.6, "film_atoms": 6, "film_atoms_near_the_least": 4, "near_means_within_angstrom": 0.35}, "K–Hf": {"least_angstrom": 3.74, "mean_angstrom": 3.85, "film_atoms": 6, "film_atoms_near_the_least": 6, "near_means_within_angstrom": 0.35}}, "in_the_top_angstrom_of_a_cell_of_the_bare_face": "1 N and 1 Hf", "area_angstrom2": 122.3, "film_principal_strains": [0.043, -0.0166], "angle_as_laid_between_film_shortest_in_plane_bond_and_face_shortest_repeat_degrees": 0.0, "k_mesh": [3, 2, 1], "structure_relaxed_by_PET_MAD": {"cell_angstrom": [[9.578, 0.0, 0.0], [0.0, 12.77, 0.0], [0.0, 0.0, 32.711]], "elements": ["N", "N", "N", "N", "N", "N", "N", "N", "N", "N", "N", "N", "Hf", "Hf", "Hf", "Hf", "Hf", "Hf", "Hf", "Hf", "Hf", "Hf", "Hf", "Hf", "N", "N", "N", "N", "N", "N", "N", "N", "N", "N", "N", "N", "Hf", "Hf", "Hf", "Hf", "Hf", "Hf", "Hf", "Hf", "Hf", "Hf", "Hf", "Hf", "N", "N", "N", "N", "N", "N", "N", "N", "N", "N", "N", "N", "Hf", "Hf", "Hf", "Hf", "Hf", "Hf", "Hf", "Hf", "Hf", "Hf", "Hf", "Hf", "N", "N", "N", "N", "N", "N", "N", "N", "N", "N", "N", "N", "Hf", "Hf", "Hf", "Hf", "Hf", "Hf", "Hf", "Hf", "Hf", "Hf", "Hf", "Hf", "K", "K", "K", "K", "K", "K", "K", "K", "K", "K", "K", "K", "K", "K", "K", "K", "K", "K", "K", "K", "K", "K", "K", "K"], "positions_angstrom": [[1.596, 1.596, 5.5], [1.596, 4.788, 5.5], [1.596, 7.981, 5.5], [1.596, 11.174, 5.5], [4.789, 1.596, 5.5], [4.789, 4.788, 5.5], [4.789, 7.981, 5.5], [4.789, 11.174, 5.5], [7.982, 1.596, 5.5], [7.982, 4.788, 5.5], [7.982, 7.981, 5.5], [7.982, 11.174, 5.5], [0.0, 12.77, 5.663], [0.0, 3.192, 5.663], [0.0, 6.385, 5.663], [0.0, 9.578, 5.663], [3.193, 12.77, 5.663], [3.193, 3.192, 5.663], [3.193, 6.385, 5.663], [3.193, 9.578, 5.663], [6.385, 12.77, 5.663], [6.385, 3.192, 5.663], [6.385, 6.385, 5.663], [6.385, 9.578, 5.663], [0.0, 0.0, 7.816], [0.0, 3.193, 7.816], [0.0, 6.385, 7.816], [0.0, 9.578, 7.816], [3.193, 0.0, 7.816], [3.193, 3.193, 7.816], [3.193, 6.385, 7.816], [3.193, 9.578, 7.816], [6.385, 0.0, 7.816], [6.385, 3.193, 7.816], [6.385, 6.385, 7.816], [6.385, 9.578, 7.816], [1.596, 1.596, 7.816], [1.596, 4.789, 7.816], [1.596, 7.982, 7.816], [1.596, 11.174, 7.816], [4.789, 1.596, 7.816], [4.789, 4.789, 7.816], [4.789, 7.982, 7.816], [4.789, 11.174, 7.816], [7.982, 1.596, 7.816], [7.982, 4.789, 7.816], [7.982, 7.982, 7.816], [7.982, 11.174, 7.816], [1.6, 1.597, 10.129], [1.6, 4.792, 10.124], [1.6, 7.985, 10.141], [1.6, 11.176, 10.136], [4.792, 1.598, 10.124], [4.792, 4.791, 10.118], [4.793, 7.985, 10.133], [4.792, 11.175, 10.126], [7.986, 1.598, 10.126], [7.986, 4.792, 10.121], [7.985, 7.984, 10.136], [7.986, 11.175, 10.128], [0.001, -0.0, 10.061], [0.001, 3.193, 10.058], [0.002, 6.391, 10.064], [0.003, 9.578, 10.066], [3.193, -0.0, 10.062], [3.194, 3.193, 10.056], [3.193, 6.392, 10.063], [3.192, 9.579, 10.068], [6.387, 0.004, 10.059], [6.387, 3.193, 10.062], [6.387, 6.387, 10.065], [6.387, 9.578, 10.065], [9.581, 12.774, 12.4], [9.583, 3.193, 12.398], [9.583, 6.382, 12.406], [9.576, 9.58, 12.416], [3.196, 12.774, 12.4], [3.192, 3.192, 12.398], [3.194, 6.379, 12.405], [3.202, 9.581, 12.424], [6.388, 12.775, 12.416], [6.388, 3.193, 12.417], [6.387, 6.377, 12.43], [6.387, 9.581, 12.404], [1.597, 1.599, 12.251], [1.6, 4.784, 12.242], [1.599, 7.978, 12.281], [1.597, 11.179, 12.274], [4.786, 1.598, 12.253], [4.784, 4.781, 12.24], [4.792, 7.977, 12.265], [4.796, 11.181, 12.251], [7.987, 1.598, 12.255], [7.991, 4.782, 12.248], [7.983, 7.979, 12.27], [7.982, 11.178, 12.255], [6.392, 13.853, 15.978], [11.198, 13.835, 16.112], [10.986, 18.515, 15.929], [8.736, 22.55, 15.867], [6.236, 18.608, 15.626], [13.377, 22.503, 15.708], [4.537, 12.119, 19.767], [9.301, 12.145, 19.829], [8.503, 16.526, 19.478], [6.462, 20.738, 19.626], [13.336, 16.524, 19.454], [11.268, 20.762, 19.755], [6.676, 14.126, 23.462], [11.465, 14.126, 23.462], [9.869, 18.382, 23.462], [8.273, 22.639, 23.462], [5.08, 18.382, 23.462], [13.062, 22.639, 23.462], [5.08, 11.997, 27.211], [9.869, 11.997, 27.211], [8.273, 16.254, 27.211], [6.676, 20.511, 27.211], [13.062, 16.254, 27.211], [11.465, 20.511, 27.211]]}, "structure_relaxed_by_DFT": {"cell_angstrom": [[9.578, 0.0, 0.0], [0.0, 12.77, 0.0], [0.0, 0.0, 32.711]], "elements": ["N", "N", "N", "N", "N", "N", "N", "N", "N", "N", "N", "N", "Hf", "Hf", "Hf", "Hf", "Hf", "Hf", "Hf", "Hf", "Hf", "Hf", "Hf", "Hf", "N", "N", "N", "N", "N", "N", "N", "N", "N", "N", "N", "N", "Hf", "Hf", "Hf", "Hf", "Hf", "Hf", "Hf", "Hf", "Hf", "Hf", "Hf", "Hf", "N", "N", "N", "N", "N", "N", "N", "N", "N", "N", "N", "N", "Hf", "Hf", "Hf", "Hf", "Hf", "Hf", "Hf", "Hf", "Hf", "Hf", "Hf", "Hf", "N", "N", "N", "N", "N", "N", "N", "N", "N", "N", "N", "N", "Hf", "Hf", "Hf", "Hf", "Hf", "Hf", "Hf", "Hf", "Hf", "Hf", "Hf", "Hf", "K", "K", "K", "K", "K", "K", "K", "K", "K", "K", "K", "K", "K", "K", "K", "K", "K", "K", "K", "K", "K", "K", "K", "K"], "positions_angstrom": [[1.596, 1.596, 5.5], [1.596, 4.788, 5.5], [1.596, 7.981, 5.5], [1.596, 11.174, 5.5], [4.789, 1.596, 5.5], [4.789, 4.788, 5.5], [4.789, 7.981, 5.5], [4.789, 11.174, 5.5], [7.982, 1.596, 5.5], [7.982, 4.788, 5.5], [7.982, 7.981, 5.5], [7.982, 11.174, 5.5], [0.0, 12.77, 5.663], [0.0, 3.192, 5.663], [0.0, 6.385, 5.663], [0.0, 9.578, 5.663], [3.193, 12.77, 5.663], [3.193, 3.192, 5.663], [3.193, 6.385, 5.663], [3.193, 9.578, 5.663], [6.385, 12.77, 5.663], [6.385, 3.192, 5.663], [6.385, 6.385, 5.663], [6.385, 9.578, 5.663], [0.0, 0.0, 7.816], [0.0, 3.193, 7.816], [0.0, 6.385, 7.816], [0.0, 9.578, 7.816], [3.193, 0.0, 7.816], [3.193, 3.193, 7.816], [3.193, 6.385, 7.816], [3.193, 9.578, 7.816], [6.385, 0.0, 7.816], [6.385, 3.193, 7.816], [6.385, 6.385, 7.816], [6.385, 9.578, 7.816], [1.596, 1.596, 7.816], [1.596, 4.789, 7.816], [1.596, 7.982, 7.816], [1.596, 11.174, 7.816], [4.789, 1.596, 7.816], [4.789, 4.789, 7.816], [4.789, 7.982, 7.816], [4.789, 11.174, 7.816], [7.982, 1.596, 7.816], [7.982, 4.789, 7.816], [7.982, 7.982, 7.816], [7.982, 11.174, 7.816], [1.596, 1.594, 10.109], [1.596, 4.792, 10.109], [1.595, 7.984, 10.146], [1.596, 11.172, 10.144], [4.788, 1.594, 10.121], [4.788, 4.792, 10.117], [4.789, 7.985, 10.136], [4.789, 11.171, 10.131], [7.982, 1.594, 10.12], [7.982, 4.792, 10.125], [7.982, 7.985, 10.14], [7.981, 11.171, 10.129], [0.0, -0.007, 10.052], [-0.007, 3.194, 10.043], [-0.002, 6.394, 10.062], [0.002, 9.576, 10.073], [3.193, -0.008, 10.053], [3.198, 3.192, 10.041], [3.193, 6.396, 10.057], [3.19, 9.578, 10.076], [6.384, 0.002, 10.06], [6.386, 3.194, 10.058], [6.386, 6.386, 10.076], [6.385, 9.574, 10.06], [9.582, 12.78, 12.336], [9.581, 3.19, 12.329], [9.587, 6.374, 12.355], [9.565, 9.584, 12.377], [3.187, 12.78, 12.339], [3.188, 3.19, 12.328], [3.185, 6.375, 12.346], [3.202, 9.584, 12.384], [6.385, 12.785, 12.365], [6.384, 3.189, 12.358], [6.381, 6.37, 12.393], [6.386, 9.584, 12.343], [1.595, 1.603, 12.246], [1.6, 4.776, 12.243], [1.596, 7.979, 12.317], [1.594, 11.185, 12.311], [4.778, 1.602, 12.272], [4.774, 4.777, 12.265], [4.792, 7.976, 12.299], [4.797, 11.188, 12.287], [7.99, 1.603, 12.269], [7.99, 4.778, 12.28], [7.977, 7.974, 12.305], [7.974, 11.189, 12.282], [6.432, 13.767, 15.849], [11.231, 13.841, 16.041], [10.836, 18.526, 15.839], [8.863, 22.494, 15.743], [6.19, 18.637, 15.631], [13.278, 22.475, 15.711], [4.598, 12.115, 19.706], [9.376, 12.111, 19.747], [8.451, 16.486, 19.485], [6.519, 20.747, 19.644], [13.284, 16.506, 19.45], [11.307, 20.736, 19.741], [6.675, 14.138, 23.42], [11.464, 14.138, 23.42], [9.867, 18.395, 23.42], [8.271, 22.652, 23.42], [5.078, 18.395, 23.42], [13.06, 22.652, 23.42], [5.078, 12.01, 27.169], [9.867, 12.01, 27.169], [8.271, 16.267, 27.169], [6.675, 20.524, 27.169], [13.06, 16.267, 27.169], [11.464, 20.524, 27.169]]}, "work_of_adhesion_is_capped": "The calculated work to part is larger than the metal's own work of cohesion, so the work of adhesion is the latter. The work to part is the interface's, and a margin of under about 0.1 J/m² doesn't settle which would break first.", "notes_on_the_results": {"warnings": ["The first layer's atoms have moved sideways against one another by 0.6 Å in rms, so that layer has turned or rearranged under the rest of the film, and the results are for that structure. In PET-MAD this placing takes 0.19 J/m² to part, against a median of 0.19 for all 16."]}, "run_times": ["search of a film's placings with PET-MAD (120 atoms): 52 s on 16 vCPUs (Intel Xeon).", "r²SCAN+rVV10 relaxation of a slab, 5 runs (24 to 120 atoms): 29 to 387 s each on 16 vCPUs (AMD EPYC, Intel Xeon)."]}